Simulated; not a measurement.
{"series": "H2* + Cl* → HCl* + H* on tetragonal MoSi₂(112)", "what_changes": "the layer that covers the face", "about": "These values are gathered from the members' own records, and the series may have further members that aren't given here. A pair of members is compared in the methods that have both. The methods disagree on it if two put it in opposite orders, each by more than any stated margin, and it's otherwise too close to tell if one is within that margin. Signs are counted likewise. A percentage is null where the mean size is within the margin. Agreement between methods doesn't show that they're right.", "quantities": [{"quantity": "the top above the reactants, in eV", "methods_and_checks": ["Plane-wave PAW DFT. rev-vdW-DF2 made the structures and vibrations, from starts that learned potentials proposed, and r²SCAN+rVV10, optB88-vdW and RPBE are single points on those structures. optB88-vdW is close kin to rev-vdW-DF2, so their agreement shows little. RPBE has no dispersion, so it binds large fragments too weakly, to the slab and to each other. A star marks what is adsorbed. Energies are electronic, with no zero-point energy unless they say so. PET-MAD ran with D3 dispersion. A covered cell keeps its whole layer, and no barrier to getting through that is counted. Against 15 barriers of small molecules on Ru, Rh, Ir and NiAl, derived from measurements (three are those of functionals that match molecular beams, one of them RPBE), the mean absolute error was 0.41 eV (46% of the mean size) in rev-vdW-DF2, 0.50 (55%) in r²SCAN+rVV10, 0.35 (39%) in optB88-vdW and 0.16 (18%) in RPBE. On average rev-vdW-DF2 put the 7 from the gas 0.56 eV (77%) too low, the 5 splittings on the surface 0.29 eV (31%) too low and the 3 recombinations 0.28 eV (22%) too high. In rev-vdW-DF2, 29 differences between them of over 0.2 eV (0.87 on average) were 58% off, and 86% had the right sign. So rev-vdW-DF2 missed our pass mark (0.2 eV and 25%, with differences under 50% off and 85% right in sign). RPBE met it. Trends between faces are barely tested. No measured case had a halogen, a precursor or a large ligand, or was on Mo or a silicide. That check is of clean faces. Among spectators only two values were checked, water's binding among O on Ru and CO's barrier to burning among O on Rh (with 0.44 of a layer, against the measured 0.5), and the mean absolute error was 0.18 eV (20% of the mean size) in rev-vdW-DF2, 0.33 (37%) in r²SCAN+rVV10, 0.18 (21%) in optB88-vdW and 0.27 (30%) in RPBE. These are too few for a pass."], "members": [{"member": "none", "rev-vdW-DF2": 1.17, "r²SCAN+rVV10": 1.18, "optB88-vdW": 1.24, "RPBE": 1.29}, {"member": "Cl*, 10 in the cell, or 8.1 a nm²", "note": "Its own record lists doubts. ", "r²SCAN+rVV10": 1.23, "optB88-vdW": 1.32, "RPBE": 1.39}]}]}